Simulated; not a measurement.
{"formula": "CsLaS2", "space_group": "R-3m", "property": "orbital make-up of the electronic states", "method": {"name": "r²SCAN+rVV10, with Löwdin's projections of the states", "program": "our DFT code", "known_error": "In our tests on 61 crystals, our DFT code and VASP agreed within 0.05 eV on a centre and 1 point on a share nine times in ten, but another choice of orbitals often changes a share by 10 to 60% of itself, and typically moves a centre by 0.1 eV, or by 0.3 for an early metal's d and 0.7 for a metal's p."}, "notes": ["Our DFT code projects the states on free atoms' orbitals, made orthogonal by Löwdin's method, and our own script averages over energy, so counts and shares are approximate.", "A shell's centre is the mean energy of the middle 80% of its filled states, over all its element's atoms, and its marks are the means around their 10% and 90% points. Its count includes its share of the bonds, so a formally empty shell has one too.", "Energies are from the valence-band top, and states are counted down to −12 eV, or −17 for Cs 5p, La 5d and S 3p. A shell may have gaps between its marks, so its centre is a mean and needn't be a level. Weight in a distant band can pull a mark far out, and the centre too.", "The shares of the highest filled and the lowest empty state are means over any states that are degenerate with them. Those within 0.3 eV can differ, since a flatter band nearby can outweigh that state.", "The rest of the states lies in shells that aren't named, such as most elements' outer s, or in no orbital, as between the atoms. Most metals' empty p shells aren't projected on, so their neighbours' counts and shares take in part of that weight.", "The empty d shell of Cs isn't projected on, so the other atoms' shares take in part of that weight.", "The d shell of La is wide enough to take in part of the neighbours' states, so its weight in the filled states can be too high.", "The f shell of La is empty in the free atom, so its count is mixed in from other states, and its weight in the filled states depends much on the projection.", "These states are calculated without spin–orbit coupling, which would split Cs 5p.", "The remaining notes are on the crystal's structure and ground state.", "The gap in r²SCAN+rVV10 is typically 20 to 30% too narrow, by our tests."], "structure": {"cell": {"a": 4.31, "c": 24.087}, "sites": [["Cs", "3a", 0, 0, 0], ["La", "3b", 0, 0, 0.5], ["S", "6c", 0, 0, 0.2298]], "relaxed_in": "r²SCAN+rVV10", "starting_structure": "a calculated one from the Materials Project"}, "values": {"filled_shells": {"Cs 5p": {"electrons_per_atom": 6.0, "centre_eV": -7.53, "lower_mark_eV": -7.9, "upper_mark_eV": -7.3}, "La 5d": {"electrons_per_atom": 1.7, "centre_eV": null, "lower_mark_eV": null, "upper_mark_eV": -0.6}, "La 4f": {"electrons_per_atom": 0.2, "centre_eV": -0.48, "lower_mark_eV": -3.5, "upper_mark_eV": -0.1}, "S 3p": {"electrons_per_atom": 4.9, "centre_eV": -0.88, "lower_mark_eV": -1.7, "upper_mark_eV": -0.2}}, "shares_within_0.3_eV_of_the_valence_band_top_percent": {"S 3p": 90, "La 4f": 4, "La 5d": 2, "the rest": 4}, "shares_within_0.3_eV_of_the_conduction_band_bottom_percent": {"La 5d": 61, "S 3p": 6, "La 4f": 2, "the rest": 30}, "shares_of_the_highest_filled_state_percent": {"S 3p": 91, "La 4f": 7, "the rest": 2}, "shares_of_the_lowest_empty_state_percent": {"La 5d": 63, "S 3p": 5, "the rest": 32}}, "ground_state": {"method": "r²SCAN+rVV10", "program": "our DFT code", "energy_above_hull_meV_per_atom": 0, "magnetic_order": "none"}, "notes_on_the_results": {"notes": ["Part of La 5d lies far down, among the s bands, which pull its lower mark down to −10.6 eV, and can pull its centre too, which comes out at −2.31 eV, so neither is given as a value.", "The highest energy at which Cs 5p holds most of the states is −7.24 eV, and the next band begins 5.10 eV above that."]}, "run_times": {"this_property": ["Our DFT code, r²SCAN+rVV10 single point with density of states (4 atoms, 7×7×7 k-mesh, 15×15×15 k-mesh for the density of states): 9 s on 16 vCPUs (AMD EPYC)."]}}